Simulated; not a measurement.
{"material": "P6₃/mmc Cd(0001) on Fm-3m Rh(111)", "family": "joints between two conductors", "design": {"substrate": "Rh", "film": "Cd", "fit": 1}, "method": "One abrupt interface between two stoichiometric slabs in vacuum, at 0 K, with the film strained to the substrate. Indices are on the axes of each space group's standard setting. Each crystal was relaxed beforehand in r²SCAN+rVV10 in VASP. The learned potential PET-MAD ranked its faces and endings, and with D3 chose the arrangement, and but for magnetic metals and some other magnets set the film's thinning and inner displacements and each slab's far face, which DFT holds as they are. r²SCAN+rVV10 in our DFT code (PAW, 480 eV, dipole correction) relaxed up to 6 Å on each side of the interface, and the same atoms of each slab alone, for up to three pairs of endings. The values are those of the pair with the highest work of separation less the cost of its two cuts, which is the potential's less what the bare slabs gain in DFT.", "check_against_measurements": {"summary": "The works were compared with published values for 30 pairs. The 6 pairs of solid elements, whose values rest on estimated surface energies, were 0.27 J/m² off (root mean square), but the 24 of a metal on a carbide, nitride or boride, mostly measured as liquid drops and then raised by 28% (the median by which the solid metals' calculated surface energies exceed their liquids' measured surface tensions), were 1.3 J/m² too high on average, and their differences hardly beat predicting none (1.15 against 1.26 J/m²). The work functions of 41 faces, nearly all of elements, were 0.31 eV off, and 0.11 eV too low on average. Works between other compounds, and the distance, are unchecked. About a fifth of the library was added after this comparison: most of its magnets, ordered alloys and semimetals, every crystal of over 24 atoms, and those with Pr, Nd or a noble gas.", "properties": {"work of separation": {"bar": "missed, with an error in a change of 1.18 J/m², against a bar of 0.45 and 1.44 for predicting no change", "least_change_taken_as_resolved": "1.45 J/m²"}, "contact potential": {"bar": "missed, with an error in a change of 0.41 eV, against a bar of 0.30 and 0.82 for predicting no change", "least_change_taken_as_resolved": "0.45 eV"}}}, "warnings": ["Nothing tests how far the two crystals would react in time, or whether this interface could be grown. Other faces, endings or oxygen contents can give very different values."], "substrate": {"formula": "Rh", "space_group": "Fm-3m", "lattice_lengths_A": [3.795, 3.795, 3.795], "face": "(111)", "cells_in_the_ending": 1, "outer_planes_before_relaxing": "Rh, Rh at 2.2 Å", "bare_work_function_eV": 5.22}, "film": {"formula": "Cd", "space_group": "P6_3/mmc", "lattice_lengths_A": [2.981, 2.981, 5.549], "face": "(0001)", "cells_in_the_ending": 1, "outer_planes_before_relaxing": "Cd, Cd at 2.8 Å", "note": "The lattice lengths are the unstrained crystal's, and the bare levels the strained film's.", "bare_work_function_eV": 3.99}, "fit": "7 cells of Cd(0001) on 9 of Rh(111), with [1-540] along [10-1], in 56.1 Å² and 89 atoms; the film is strained by +2.1% and +2.1% in the plane and −4.6% along its normal", "values": {"work_of_separation_J_per_m2": 2.87, "shortest_distance_across_A": 2.63, "contact_potential_eV": -1.23}, "standard_errors": {}, "definitions": {"work_of_separation_J_per_m2": "The energy to part the interface into two relaxed slabs, with the film still strained.", "shortest_distance_across_A": "The shortest distance between an atom of the substrate and one of the film.", "contact_potential_eV": "The film's work function less the substrate's, on the bare faces that join."}, "search": ["the learned potential PET-MAD, with D3's dispersion, relaxed 32 placings, and has a work of separation of 3.04 J/m² for this one", "Cd ends, before relaxing and in one cell of its face, in Cd, Cd at 2.8 Å"], "other_endings": [], "bonding": "shortest distance across 2.63 Å (Cd–Rh, the film's atom first); contacts within 1.17 times their covalent radii and 0.7 Å of both atoms' shortest: Cd–Rh 33.9 per nm² at 2.63–2.89 Å", "structure": {"cell_A": [[8.049, 0.0, 0.0], [-4.025, 6.971, 0.0], [0.0, 0.0, 38.4]], "symbols": "Rh Rh Rh Rh Rh Rh Rh Rh Rh Rh Rh Rh Rh Rh Rh Rh Rh Rh Rh Rh Rh Rh Rh Rh Rh Rh Rh Rh Rh Rh Rh Rh Rh Rh Rh Rh Rh Rh Rh Rh Rh Rh Rh Rh Rh Rh Rh Rh Rh Rh Rh Rh Rh Rh Cd Cd Cd Cd Cd Cd Cd Cd Cd Cd Cd Cd Cd Cd Cd Cd Cd Cd Cd Cd Cd Cd Cd Cd Cd Cd Cd Cd Cd Cd Cd Cd Cd Cd Cd", "substrate_atoms": 54, "positions_from_the_learned_potential_A": [[1.34, 0.77, 7.38], [0.0, 1.55, 9.52], [0.01, 0.0, 11.68], [1.35, 0.78, 13.88], [0.0, 1.57, 16.06], [0.02, 0.03, 18.21], [0.0, 3.1, 7.38], [-1.34, 3.87, 9.52], [-1.34, 2.33, 11.68], [0.0, 3.11, 13.88], [-1.35, 3.87, 16.06], [-1.34, 2.33, 18.28], [-1.34, 5.42, 7.38], [-2.68, 6.19, 9.52], [-2.68, 4.65, 11.68], [-1.34, 5.42, 13.88], [-2.69, 6.2, 16.04], [5.35, 4.68, 18.21], [4.03, 0.77, 7.38], [2.68, 1.55, 9.52], [2.69, 0.0, 11.68], [4.03, 0.78, 13.88], [2.7, 1.56, 16.04], [2.7, 0.0, 18.14], [2.69, 3.1, 7.38], [1.34, 3.87, 9.52], [1.35, 2.33, 11.68], [2.69, 3.11, 13.88], [1.35, 3.88, 16.07], [1.38, 2.34, 18.21], [1.34, 5.42, 7.38], [0.0, 6.19, 9.52], [0.01, 4.65, 11.68], [1.35, 5.43, 13.88], [0.01, 6.19, 16.04], [-0.02, 4.64, 18.2], [6.71, 0.77, 7.38], [5.37, 1.55, 9.52], [5.37, 0.0, 11.68], [6.72, 0.78, 13.88], [5.39, 1.55, 16.06], [1.34, 6.94, 18.21], [5.37, 3.1, 7.38], [4.03, 3.87, 9.52], [4.03, 2.33, 11.68], [5.37, 3.1, 13.88], [4.03, 3.87, 16.07], [4.05, 2.31, 18.21], [4.03, 5.42, 7.38], [2.68, 6.19, 9.52], [2.69, 4.65, 11.68], [4.03, 5.42, 13.88], [2.7, 6.2, 16.07], [2.69, 4.65, 18.28], [-1.34, 6.96, 31.02], [-0.77, 5.3, 28.3], [-1.34, 6.96, 25.7], [-0.73, 5.3, 23.18], [2.66, 0.0, 20.78], [0.38, 1.98, 31.02], [0.96, 0.32, 28.3], [0.38, 1.98, 25.7], [0.93, 0.29, 23.19], [0.2, 1.65, 20.56], [3.83, 5.96, 31.02], [4.41, 4.3, 28.3], [3.83, 5.96, 25.7], [4.42, 4.26, 23.11], [4.02, 5.66, 20.57], [-1.92, 3.97, 31.02], [6.71, 2.31, 28.3], [-1.92, 3.97, 25.7], [6.7, 2.31, 23.13], [-1.54, 4.01, 20.56], [5.56, 0.98, 31.02], [2.11, 6.29, 28.3], [5.56, 0.98, 25.7], [2.14, 6.32, 23.12], [5.33, 1.33, 20.56], [0.96, 4.97, 31.02], [1.53, 3.31, 28.3], [0.96, 4.97, 25.7], [1.49, 3.32, 23.12], [1.12, 5.33, 20.56], [3.26, 2.97, 31.02], [3.83, 1.31, 28.3], [3.26, 2.97, 25.7], [3.82, 1.35, 23.19], [2.87, 2.97, 20.56]], "relaxed_positions_A": [[1.34, 0.77, 7.38], [0.0, 1.55, 9.52], [0.01, 0.0, 11.68], [1.35, 0.77, 13.88], [-0.01, 1.57, 16.07], [-0.0, 0.03, 18.23], [0.0, 3.1, 7.38], [-1.34, 3.87, 9.52], [-1.34, 2.33, 11.68], [0.01, 3.1, 13.88], [-1.37, 3.87, 16.07], [-1.35, 2.34, 18.3], [-1.34, 5.42, 7.38], [-2.68, 6.19, 9.52], [-2.68, 4.65, 11.68], [-1.33, 5.42, 13.88], [-2.7, 6.21, 16.06], [5.34, 4.68, 18.24], [4.03, 0.77, 7.38], [2.68, 1.55, 9.52], [2.69, 0.0, 11.68], [4.04, 0.77, 13.88], [2.68, 1.56, 16.06], [2.67, 0.01, 18.18], [2.69, 3.1, 7.38], [1.34, 3.87, 9.52], [1.35, 2.33, 11.68], [2.69, 3.1, 13.88], [1.33, 3.89, 16.08], [1.35, 2.34, 18.23], [1.34, 5.42, 7.38], [0.0, 6.19, 9.52], [0.01, 4.65, 11.68], [1.35, 5.42, 13.88], [-0.01, 6.2, 16.06], [-0.04, 4.65, 18.23], [6.71, 0.77, 7.38], [5.37, 1.55, 9.52], [5.37, 0.0, 11.68], [6.72, 0.77, 13.88], [5.37, 1.55, 16.07], [1.32, 6.96, 18.23], [5.37, 3.1, 7.38], [4.03, 3.87, 9.52], [4.03, 2.33, 11.68], [5.37, 3.09, 13.88], [4.01, 3.88, 16.08], [4.03, 2.31, 18.23], [4.03, 5.42, 7.38], [2.68, 6.19, 9.52], [2.69, 4.65, 11.68], [4.03, 5.42, 13.88], [2.68, 6.2, 16.08], [2.67, 4.66, 18.28], [-1.32, 7.0, 31.08], [-0.74, 5.34, 28.36], [-1.32, 7.0, 25.76], [-0.72, 5.31, 23.23], [2.67, -0.0, 20.81], [0.41, 2.02, 31.08], [0.98, 0.36, 28.36], [0.41, 2.02, 25.76], [0.94, 0.33, 23.23], [0.19, 1.65, 20.59], [3.86, 6.0, 31.08], [4.43, 4.34, 28.36], [3.86, 6.0, 25.76], [4.43, 4.29, 23.17], [4.02, 5.66, 20.58], [-1.89, 4.01, 31.08], [6.73, 2.35, 28.36], [-1.89, 4.01, 25.76], [6.72, 2.33, 23.17], [-1.55, 4.01, 20.6], [5.58, 1.02, 31.08], [2.13, 6.33, 28.36], [5.58, 1.02, 25.76], [2.15, 6.34, 23.17], [5.33, 1.32, 20.59], [0.98, 5.0, 31.08], [1.56, 3.34, 28.36], [0.98, 5.0, 25.76], [1.52, 3.34, 23.18], [1.12, 5.32, 20.58], [3.28, 3.01, 31.08], [3.86, 1.35, 28.36], [3.28, 3.01, 25.76], [3.83, 1.38, 23.23], [2.86, 2.97, 20.58]], "largest_force_eV_per_A": 0.011}, "run_times": ["structure search with the learned potential PET-MAD and D3 (89 atoms): 134 s on 16 vCPUs (AMD EPYC).", "r²SCAN+rVV10 relaxation of a slab in our DFT code, 3 runs (35 to 89 atoms): 19 to 124 s each on 16 vCPUs (AMD EPYC, Intel Xeon).", "r²SCAN+rVV10 single point of a slab in our DFT code (89 atoms): 398 s on 60 vCPUs (Intel Xeon).", "r²SCAN+rVV10 single point of a slab in our DFT code, 2 runs (35 to 54 atoms): 29 to 128 s each on 16 vCPUs (AMD EPYC)."]}